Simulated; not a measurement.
{"formula": "Y5RuAg4", "space_group": "P4/mmm", "property": "orbital make-up of the electronic states", "method": {"name": "r²SCAN, with Löwdin's projections of the states", "program": "our DFT code", "known_error": "In our tests on 61 crystals, our DFT code and VASP agreed within 0.05 eV on a centre and 1 point on a share nine times in ten, but another choice of orbitals often changes a share by 10 to 60% of itself, and typically moves a centre by 0.1 eV, or by 0.3 for an early metal's d and 0.7 for a metal's p."}, "notes": ["Our DFT code projects the states on free atoms' orbitals, made orthogonal by Löwdin's method, and our own script averages over energy, so counts and shares are approximate.", "A shell's centre is the mean energy of the middle 80% of its filled states, over all its element's atoms, and its marks are the means around their 10% and 90% points. Its count includes its share of the bonds, so a formally empty shell has one too.", "Energies are from the Fermi level, and states are counted down to −12 eV, or −17 for Y 4d. A shell may have gaps between its marks, so its centre is a mean and needn't be a level. Weight in a distant band can pull a mark far out, and the centre too.", "Densities of states are of both spins, and are converged to about 5%, except beside narrow peaks and in dips. Those at the Fermi level are averaged over about 0.1 eV, so beside a steep edge they take in its tail.", "The rest of the states lies in shells that aren't named, such as most elements' outer s, or in no orbital, as between the atoms. Most metals' empty p shells aren't projected on, so their neighbours' counts and shares take in part of that weight.", "The d shell of Y is wide enough to take in part of the neighbours' states, so its weight in the filled states and at the Fermi level can be too high."], "values": {"filled_shells": {"Y 4d": {"electrons_per_atom": 2.1, "centre_eV": -1.92, "lower_mark_eV": -5.0, "upper_mark_eV": -0.3}, "Ru 4d": {"electrons_per_atom": 7.5, "centre_eV": -1.78, "lower_mark_eV": -2.7, "upper_mark_eV": -1.0}, "Ag 4d": {"electrons_per_atom": 9.7, "centre_eV": -5.28, "lower_mark_eV": -5.6, "upper_mark_eV": -4.8}}, "states_at_the_fermi_level_per_eV_per_atom": 0.62, "mean_states_per_eV_per_atom_in_ranges_from_the_fermi_level": {"−1.5 to 0 eV": 0.64, "−0.3 to 0 eV": 0.61, "0 to 0.3 eV": 0.64, "0 to 1.5 eV": 0.76}, "shares_at_the_fermi_level_percent": {"Y 4d": 59, "Ru 4d": 7, "Ag 4d": 4, "the rest": 30}, "states_at_the_fermi_level_per_eV_per_atom_of_its_element": {"Y 4d": 0.73, "Ru 4d": 0.43, "Ag 4d": 0.059}}, "structure": {"cell": {"a": 3.541, "c": 18.273}, "sites": [["Y", "1a", 0, 0, 0], ["Y", "2g", 0, 0, 0.2037], ["Y", "2g", 0, 0, 0.411], ["Ru", "1d", 0.5, 0.5, 0.5], ["Ag", "2h", 0.5, 0.5, 0.1008], ["Ag", "2h", 0.5, 0.5, 0.3059]], "relaxed_in": "r²SCAN", "starting_structure": "a calculated one from the Alexandria database"}, "ground_state": {"method": "r²SCAN", "program": "our DFT code", "energy_above_hull_meV_per_atom": 14, "magnetic_order": "none"}, "notes_on_the_results": {"notes": ["Within 1.5 eV of the Fermi level the density of states, per eV and atom and averaged over about 0.1 eV, is highest (1.22) at +0.60 eV. It stays above half of that from −0.08 to +1.08 eV. Within 1.5 eV of the Fermi level it is lowest (0.52) at +1.15 eV."]}, "run_times": {"this_property": ["Our DFT code, r²SCAN single point with density of states (10 atoms, 300 k-points, 1,444-point k-mesh for the density of states): 23 s on 16 vCPUs (AMD EPYC)."]}}